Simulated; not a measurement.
{"formula": "Sr2NiRh4As3", "space_group": "P-4m2", "property": "relaxed structure and formation energy", "method": {"name": "r²SCAN", "program": "dft", "known_error": "On magnetic metals in our tests, it missed measured formation enthalpies by 0.08 eV per atom and volumes by 2% on average. Its competing phases and elements may have used any of our builds. Put on one zero, their energies agreed within 0.13 meV per atom in nine of ten, but about one magnetic run in fifty ended in another state."}, "notes": ["A learned potential took the relaxation's first steps, and DFT finished it. No distortion of lower symmetry was looked for, except any that an order of spins or orbitals brings, so the crystal may be unstable against one.", "The hull is built from a list of measured and predicted phases of these elements, in the same method. Most of those were relaxed by a learned potential and then loosely by DFT, which in a few left the potential's cell as it was.", "In our tests the cohesive energies of 22 transition metals missed by 0.4 eV per atom on average, and a compound carries its elements' errors in proportion.", "The states at the Fermi level are averaged over about 0.1 eV.", "A label such as Rh1 counts that element's sites, in the structure's order.", "Our list of phases has no other structure of this formula, so none was compared.", "r²SCAN can give a metal moments that are too large, or that the real one lacks, and can choose the wrong order."], "caution": "Some of these results are doubtful; see the notes after them.", "structure": {"cell": {"a": 4.246, "c": 10.057}, "sites": [["Sr", "2g", 0, 0.5, 0.2424], ["Ni", "1a", 0, 0, 0], ["Rh", "1c", 0.5, 0.5, 0.5], ["Rh", "1d", 0, 0, 0.5], ["Rh", "2g", 0, 0.5, 0.8789], ["As", "1b", 0.5, 0.5, 0], ["As", "2g", 0, 0.5, 0.6352]], "relaxed_in": "r²SCAN", "before_relaxation": {"source": "a calculated one from the Alexandria database", "space_group": "P-4m2", "cell": {"a": 4.276, "c": 10.184}, "sites": [["Sr", "2g", 0, 0.5, 0.2419], ["Ni", "1a", 0, 0, 0], ["Rh", "1c", 0.5, 0.5, 0.5], ["Rh", "1d", 0, 0, 0.5], ["Rh", "2g", 0, 0.5, 0.8777], ["As", "1b", 0.5, 0.5, 0], ["As", "2g", 0, 0.5, 0.635]]}}, "values": {"formation_energy_eV_per_atom": -0.726, "energy_above_hull_meV_per_atom": 41, "cohesive_energy_eV_per_atom": 4.59, "band_gap_eV": 0.0, "states_at_fermi_level_per_eV_per_atom": 0.55, "unenhanced_sommerfeld_coefficient_mJ_per_K2_per_mol_of_atoms": 1.29, "density_g_per_cm3": 7.97, "volume_Å3_per_atom": 18.13, "magnetic_order": "ferromagnetic", "kind_of_order_is_decided_in_this_method": false, "net_moment_μB_per_formula_unit": 0.99, "dimensions_of_bonding": 3, "is_polar": false, "nearest_neighbours_Å": {"Ni–Rh": 2.45, "Rh–As": 2.45, "Sr–Ni": 3.23}, "neighbours": {"Sr": "2 Ni at 3.23 Å, 6 As (2 at 3.23 and 4 at 3.24 Å) and 8 Rh (4 at 3.24 and 4 at 3.35 Å) [SrAs₆ trigonal prism; 1 more As at 3.95 Å]", "Ni": "4 Rh at 2.45 Å, 4 As at 3.00 Å and 4 Sr at 3.23 Å", "Rh1 and Rh2": "4 As at 2.52 Å, 4 Rh at 3.00 Å and 4 Sr at 3.35 Å [RhAs₄ tetrahedron, angles 107 to 115°]", "Rh3": "2 Ni at 2.45 Å, 3 As at 2.45 Å and 4 Sr at 3.24 Å", "As1": "4 Rh at 2.45 Å, 4 Ni at 3.00 Å and 4 Sr at 3.23 Å", "As2": "5 Rh (1 at 2.45 and 4 at 2.52 Å) and 4 Sr at 3.24 Å"}, "lowest_mixture_of_other_formulas": [{"formula": "SrRhAs", "space_group": "P2_13", "share_of_atoms": 0.48, "formation_energy_eV_per_atom": -0.998, "structure_is_from": "OQMD"}, {"formula": "Sr2Rh12As7", "space_group": "P-3", "share_of_atoms": 0.42, "formation_energy_eV_per_atom": -0.686, "structure_is_by_analogy": true}, {"formula": "Ni", "share_of_atoms": 0.1}], "energy_above_that_mixture_meV_per_atom": 41}, "notes_on_the_results": {"notes": ["Through its 6 As, Sr shares faces with 2 Sr, edges with 2 Sr, 2 Ni and 9 Rh, and corners with 8 Sr (Sr–As–Sr 125 to 135°), 4 Ni and 10 Rh. Through its 4 As, Ni shares edges with 4 Sr, 4 Ni and 4 Rh, and corners with 8 Sr, 4 Ni (Ni–As–Ni 180°) and 8 Rh. Through their 4 As, Rh1 and Rh2 each share edges with 4 Sr and 4 Rh, and corners with 8 Sr and 8 Rh (Rh–As–Rh 115 to 123°). Through its 3 As, Rh3 shares edges with 5 Sr and 2 Ni, and corners with 2 Sr, 4 Ni and 10 Rh (Rh–As–Rh 104 to 123°).", "The formation energy is relative to fcc Sr (ferromagnetic in r²SCAN, unlike the real metal; the moments lower that metal by about 8 meV per Sr atom), ferromagnetic fcc Ni, fcc Rh and black As (not its usual form).", "The magnetic order is undecided, since the lowest states are too close to rank with confidence."]}, "run_times": {"relaxation_and_ground_state": ["The learned potential PET-OMat, first guess at the structure, which DFT may not use (10 atoms): 7 s on 4 vCPUs (AMD EPYC).", "r²SCAN single point, 3 runs (10 atoms): from 17 s (64 k-points, spin-polarised) to 31 s (256 k-points, spin-polarised, light settings) on 4 vCPUs (AMD EPYC), summing to 65 s.", "r²SCAN single point, 7 runs (spin-polarised): from 16 s (10 atoms, 486 k-points) to 66 s (40 atoms, 64 k-points, light settings) on 16 vCPUs (AMD EPYC), summing to 4.1 min.", "r²SCAN relaxation (10 atoms, 216 k-points, spin-polarised, 5 steps): 18 s on 16 vCPUs (AMD EPYC).", "r²SCAN single point, 2 runs (20 atoms, 128 k-points, spin-polarised, light settings): 2.0 to 2.2 min each on 16 vCPUs (AMD EPYC).", "r²SCAN single point with band energies (10 atoms, 512 k-points, bands at 126 k-points, spin-polarised): 36 s on 16 vCPUs (AMD EPYC).", "Together these used 2.5 vCPU-hours."]}}